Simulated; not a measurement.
{"formula": "LaCoNiGe2", "space_group": "I-4m2", "property": "relaxed structure and formation energy", "method": {"name": "r²SCAN", "program": "dft", "known_error": "On magnetic metals in our tests, it missed measured formation enthalpies by 0.08 eV per atom and volumes by 2% on average. Its competing phases and elements may have used one too. Put on one zero, their energies agreed within 0.13 meV per atom in nine of ten, but about one magnetic run in fifty ended in another state."}, "notes": ["A learned potential took the relaxation's first steps, and DFT finished it. No distortion of lower symmetry was looked for, except any that an order of spins or orbitals brings, so the crystal may be unstable against one.", "The hull is built from a list of measured and predicted phases of these elements, in the same method. Most of those were relaxed by a learned potential and then loosely by DFT, which in a few left the potential's cell as it was.", "In our tests the cohesive energies of 22 transition metals missed by 0.4 eV per atom on average, and a compound carries its elements' errors in proportion.", "The states at the Fermi level are averaged over about 0.1 eV.", "Our list of phases has no other structure of this formula, so none was compared.", "r²SCAN puts the magnetic metals Cr, Fe and Co too low in energy beside many of their compounds, so one that has been made can seem unstable, most of all where that element is among its competing phases. In our tests, the formation energies of CoSb, Co₂P, Zr₂Co, HfCo₂, FeGe, FeSi and Cr₃Si lay about 0.1 to 0.2 eV per atom above measured ones, but those of Pt's alloys with Cr or Fe (CrPt₃, FePt, FePt₃ and Fe₃Pt) lay about as far below.", "r²SCAN can give a metal moments that are too large, or that the real one lacks, and can choose the wrong order."], "structure": {"cell": {"a": 4.168, "c": 10.008}, "sites": [["La", "2a", 0, 0, 0], ["Co", "2c", 0, 0.5, 0.25], ["Ni", "2d", 0, 0.5, 0.75], ["Ge", "4e", 0, 0, 0.3645]], "relaxed_in": "r²SCAN", "before_relaxation": {"source": "a calculated one from the Alexandria database", "space_group": "I-4m2", "cell": {"a": 4.158, "c": 10.142}, "sites": [["La", "2a", 0, 0, 0], ["Co", "2c", 0, 0.5, 0.25], ["Ni", "2d", 0, 0.5, 0.75], ["Ge", "4e", 0, 0, 0.3663]]}}, "values": {"formation_energy_eV_per_atom": -0.642, "energy_above_hull_meV_per_atom": 6, "cohesive_energy_eV_per_atom": 4.86, "band_gap_eV": 0.0, "states_at_fermi_level_per_eV_per_atom": 0.44, "unenhanced_sommerfeld_coefficient_mJ_per_K2_per_mol_of_atoms": 1.05, "density_g_per_cm3": 7.67, "volume_Å3_per_atom": 17.39, "magnetic_order": "ferromagnetic", "kind_of_order_is_decided_in_this_method": true, "net_moment_μB_per_formula_unit": 1.66, "dimensions_of_bonding": 3, "is_polar": false, "nearest_neighbours_Å": {"Co–Ge": 2.38, "Ni–Ge": 2.38, "La–Ge": 3.24}, "neighbours": {"La": "8 Ge at 3.24 Å, 4 Co at 3.26 Å and 4 Ni at 3.26 Å [2 more Ge at 3.65 Å]", "Co": "4 Ge at 2.38 Å, 4 Ni at 2.95 Å and 4 La at 3.26 Å", "Ni": "4 Ge at 2.38 Å, 4 Co at 2.95 Å and 4 La at 3.26 Å", "Ge": "2 Co at 2.38 Å, 2 Ni at 2.38 Å, 1 Ge at 2.71 Å and 4 La at 3.24 Å [1 more La at 3.65 Å]"}, "lowest_mixture_of_other_formulas": [{"formula": "LaNiGe2", "space_group": "Cmcm", "share_of_atoms": 0.8, "formation_energy_eV_per_atom": -0.809, "structure_is_from": "the Materials Project"}, {"formula": "Co", "share_of_atoms": 0.2}], "energy_above_that_mixture_meV_per_atom": 6}, "notes_on_the_results": {"notes": ["The formation energy is relative to double hcp La, ferromagnetic fcc Co (lower in r²SCAN than its usual form), ferromagnetic fcc Ni and diamond Ge."]}, "run_times": {"relaxation_and_ground_state": ["The learned potential PET-OMat, first guess at the structure, which DFT may not use (5 atoms): 9 s on 4 vCPUs (AMD EPYC).", "r²SCAN single point, 7 runs: from 10 s (5 atoms, 512 k-points, light settings) to 37 s (10 atoms, 256 k-points, spin-polarised, light settings) on 4 vCPUs (AMD EPYC), summing to 2.6 min.", "r²SCAN single point, 4 runs (spin-polarised): from 12 s (10 atoms, 256 k-points, light settings) to 44 s (20 atoms, 288 k-points) on 16 vCPUs (AMD EPYC), summing to 1.8 min.", "r²SCAN relaxation (5 atoms, 512 k-points, spin-polarised, 5 steps): 33 s on 4 vCPUs (AMD EPYC).", "r²SCAN relaxation, 2 runs (spin-polarised, 5 steps): 20 s (10 atoms, 240 k-points) and 60 s (20 atoms, 288 k-points) on 16 vCPUs (AMD EPYC).", "r²SCAN single point with band energies (5 atoms, 1,152 k-points, bands at 210 k-points, spin-polarised): 20 s on 16 vCPUs (AMD EPYC).", "Together these used 69 vCPU-minutes."]}}